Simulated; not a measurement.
{"formula": "MnAu4", "space_group": "I4/m", "property": "shifts of the vibrations at Γ with pressure", "method": {"name": "harmonic modes at Γ, from force constants by displacements in r²SCAN, in cells with 2% less and more volume, with the shape and atoms relaxed, in the same magnetic order", "program": "The DFT code, with our own scripts for the modes and their slopes", "known_error": "In our only test on a metal, Sb, the slope was nearly twice the measured one, while in 14 insulators without moments, half of 62 measured slopes, all under 10 cm⁻¹ per GPa, were met within 0.4."}, "notes": ["A Grüneisen parameter is −d ln ν/d ln V, and a slope is that times the frequency over the bulk modulus, both at zero pressure and 0 K.", "In our tests, two codes' Grüneisen parameters differed by up to 0.15 for lines above 170 cm⁻¹, and mostly by up to 0.4 for those from 90 to 150, and none under 90 was compared. For a line near 90 cm⁻¹ that pressure softens fast, they were −5.9 and −4.4.", "In our tests on 20 non-magnetic metals in r²SCAN, 1.5 times the k-points along each axis changed the highest line's Grüneisen parameter by 3% or less in 18, and by 10 and 14% in the other two.", "The k-points can move a metal's low modes far: in our tests a denser mesh raised one by half in one metal, and made a large imaginary one real in another.", "The values leave out spin–orbit coupling.", "The remaining notes are on the crystal's structure and ground state.", "r²SCAN can give a metal moments that are too large, or that the real one lacks, and can choose the wrong order."], "caution": "Some of these results are doubtful; see the notes after them.", "structure": {"cell": {"a": 6.517, "c": 4.015}, "sites": [["Mn", "2a", 0, 0, 0], ["Au", "8h", 0.2044, 0.3982, 0]], "relaxed_in": "r²SCAN", "starting_structure": "a calculated one from the Materials Project"}, "values": {"highest_mode_slope_cm-1_per_GPa": 3.3, "highest_mode_gruneisen_parameter": 2.9, "least_gruneisen_parameter_of_modes_from_50_cm-1": 2.9, "modes": [{"frequency_cm-1": 58, "symmetry": "Bg", "allowed_in": "Raman", "gruneisen_parameter": 4.4, "slope_cm-1_per_GPa": 1.8, "kinetic_energy_and_motion": "Au 100%"}, {"frequency_cm-1": 78, "symmetry": "Ag", "allowed_in": "Raman", "gruneisen_parameter": 3.3, "slope_cm-1_per_GPa": 1.8, "kinetic_energy_and_motion": "Au 100%"}, {"frequency_cm-1": 89, "symmetry": "Bu", "allowed_in": "neither Raman nor infrared", "gruneisen_parameter": 3.9, "slope_cm-1_per_GPa": 2.5, "kinetic_energy_and_motion": "Au 100%"}, {"frequency_cm-1": 97, "symmetry": "Eu", "allowed_in": "infrared", "gruneisen_parameter": 3.1, "slope_cm-1_per_GPa": 2.2, "kinetic_energy_and_motion": "Au 90%"}, {"frequency_cm-1": 103, "symmetry": "Eg", "allowed_in": "Raman", "gruneisen_parameter": 3.3, "slope_cm-1_per_GPa": 2.4, "kinetic_energy_and_motion": "Au 100%"}, {"frequency_cm-1": 124, "symmetry": "Ag", "allowed_in": "Raman", "gruneisen_parameter": 3.2, "slope_cm-1_per_GPa": 2.8, "kinetic_energy_and_motion": "Au 100%"}, {"frequency_cm-1": 137, "symmetry": "Bg", "allowed_in": "Raman", "gruneisen_parameter": 2.9, "slope_cm-1_per_GPa": 2.8, "kinetic_energy_and_motion": "Au 100%"}, {"frequency_cm-1": 156, "symmetry": "Au", "allowed_in": "infrared", "gruneisen_parameter": 2.9, "slope_cm-1_per_GPa": 3.1, "kinetic_energy_and_motion": "Mn 93%"}, {"frequency_cm-1": 159, "symmetry": "Eu", "allowed_in": "infrared", "gruneisen_parameter": 2.9, "slope_cm-1_per_GPa": 3.3, "kinetic_energy_and_motion": "Mn 83%, Au 17%"}], "bulk_modulus_GPa": 141, "percent_change_of_axes_for_1_percent_of_volume": {"a": 0.33, "c": 0.34}}, "ground_state": {"method": "r²SCAN", "program": "dft", "energy_above_hull_meV_per_atom": 0, "magnetic_order": "ferromagnetic"}, "notes_on_the_results": {"notes": ["If it's really a metal, free electrons largely hide the infrared lines.", "A separate calculation of its harmonic spectrum, by frozen waves, found no imaginary mode at its own wavevectors."]}, "run_times": {"this_property": ["r²SCAN relaxation in a fixed cell, 7 runs (5 atoms, 1,215 k-points, spin-polarised): from 10 s (1 step) to 18 s (3 steps) on 16 vCPUs (AMD EPYC), summing to 94 s.", "r²SCAN finite-difference Γ-point phonons with their ground state, 3 runs (5 atoms, 1,215 k-points, spin-polarised): 2.2 to 5.5 min each on 16 vCPUs, summing to 12 min.", "Together these used 3.6 vCPU-hours."]}}